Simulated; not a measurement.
{"conductor": "Ru (hcp)", "boundary": "(33-64)[1-100] symmetric tilt boundary", "disorientation_deg": 46, "series": ["The resistance of grain boundaries in Ru (hcp): symmetric tilt about [1-100]", "The resistance of grain boundaries in Ru (hcp): twins by 180° about the boundary's normal", "The resistance of the (33-64)[1-100] symmetric tilt boundary in hcp conductors"], "method": "Landauer transmission at zero bias between two semi-infinite perfect crystals, from plane-wave PAW DFT in our DFT code, in r²SCAN, PBEsol and LAK (the meta-GGA of Lebeda, Aschebrock and Kümmel), all on one structure. The junction's potential comes from a slab of 255 atoms, with about 15 Å or more of each crystal, k-points that span 38 Å or more, a Gaussian smearing of 0.1 eV and no search for lower electronic states. Each crystal's potential comes from a bulk run of its own. The plane waves fade out smoothly around 450 eV in r²SCAN, 360 eV in PBEsol and 570 eV in LAK. The conductance per area, G, is averaged over the electrons' energies at 300 K, with the atoms at rest, and is summed over 238 inequivalent k-points in r²SCAN, which the program refined. With G₁ and G₂ the perfect crystals' ballistic conductances, the specific resistance is 1/G − (1/G₁ + 1/G₂)/2, a formula that takes the arriving electrons' directions to be randomised. 1 fΩ m² is 10⁻¹⁵ Ω m². In r²SCAN, PBEsol and LAK we left out the program's second self-consistent run, at 300 K and on refined k-points.", "structure_found_by": "The clean boundary is flat, ordered and at 0 K. 6,611 trials on interatomic potentials, ranked by the learned potential PET-MAD, proposed its forms. r²SCAN relaxed the best in a periodic bicrystal, whose boundaries are about 12 Å apart, and this is the lowest that ended soundly, or the simplest that ties with it. It was then set between two perfect crystals at r²SCAN's lattice, which were held at the offset of that bicrystal's grains, and r²SCAN relaxed the 23 Å between them again, in a slab with about 7 Å or more of each.", "tests": "On 15 ordered grain boundaries in 11 conductors, 25 Å of each crystal in the slab changed the resistance by at most 0.5%. Relaxing a region about 10 Å thicker around each of those boundaries changed its resistance by at most 2%. As a second code, SIESTA with TBtrans repeated 200 of our smaller ordered boundaries in PBEsol, on the same structures and by the same formula. Of those, 95 had a guest, and 183 were drawn at random. It gave no result on 2 more. Our DFT code's whole resistance differed from SIESTA's by a median 1.3%, and by at most 20%.", "lab_check": "This method missed its lab check. As a share of what measured polycrystals show for each boundary crossed, which is itself uncertain by up to twofold, the median resistance of clean coincidence boundaries was about 90% in Al, 20% in Cu and 20% in Ni. Against less certain measurements it was about 50% in Au and 80% in Mo. Aluminium's coherent twin resisted 9 times as much as in its one measurement, in each of two programs. Earlier studies by this method missed too, as real boundaries in bulk metals resisted more than the calculated ones.", "doubts": ["Some of these results are doubtful; see the notes after them."], "results": {"r²SCAN": {"specific_resistance_fOhm_m2": 0.607, "conductance_per_fOhm_m2": 0.815, "perfect_crystal's_ballistic_conductance_per_fOhm_m2": 1.61, "percent_of_channels_reflected": 49.4, "program's_estimate_of_the_k_sum's_error_in_the_conductance_percent": 0.9}, "PBEsol": {"specific_resistance_fOhm_m2": 0.609, "conductance_per_fOhm_m2": 0.8114, "perfect_crystal's_ballistic_conductance_per_fOhm_m2": 1.61, "percent_of_channels_reflected": 49.4, "program's_estimate_of_the_k_sum's_error_in_the_conductance_percent": 0.9}, "LAK": {"specific_resistance_fOhm_m2": 0.609, "conductance_per_fOhm_m2": 0.8146, "perfect_crystal's_ballistic_conductance_per_fOhm_m2": 1.62, "percent_of_channels_reflected": 49.6, "program's_estimate_of_the_k_sum's_error_in_the_conductance_percent": 0.9}}, "range_across_methods_as_percent_of_their_mean": 0.4, "resistivity_that_one_such_boundary_across_a_line_every_10_nm_would_add_uOhm_cm": {"r²SCAN": 6.07, "PBEsol": 6.09, "LAK": 6.09}, "copper_calculated_likewise": {"boundary": "Σ5 (210)[001] symmetric tilt boundary", "specific_resistance_fOhm_m2": {"r²SCAN": 0.142, "PBEsol": 0.14, "LAK": 0.146}, "this_boundary's_over_that": {"r²SCAN": 4.3, "PBEsol": 4.3, "LAK": 4.2}}, "the_boundary": {"about": "In r²SCAN, for the clean boundary in the periodic bicrystal. A bond joins atoms within 3.24 Å. An atom is disturbed if its neighbours lie, as a root mean square, over a tenth of the shortest bond from their places in either grain. The grains are distorted even in their middles, so the bicrystal's two boundaries interact. ", "lattice_constants_A": [2.704, 2.704, 4.262], "energy_J_m2": 2.14, "excess_volume_A3_per_A2": 0.24, "repeat's_area_A2": 65.0, "the_boundary's_plane_is": "no mirror or glide plane", "disturbed_atoms_per_nm2": 29.2, "net_bonds_missing_per_nm2": 9.2, "shortest_distances_A": {"bicrystal": {"Ru–Ru": 2.41}, "bulk": {"Ru–Ru": 2.64}}}, "its_electrons": {"method": "r²SCAN", "percent_reflected_at_0.15_eV_below_the_Fermi_level_at_it_and_0.15_eV_above": [49, 49, 48], "least_and_most_Bader_charge_e": {"between_the_crystals": {"Ru": [-0.05, 0.03]}, "in_the_lower_crystal": {"Ru": 0.0}}}, "structure": {"repeat_in_the_plane_A": [[4.6836, 0.0, 0.0], [0.0, 13.8837, 0.0]], "lower_crystal": {"fills_the_heights_below_A": 0.159, "vectors_A": [[4.6836, 0.0, 0.0], [0.0, 13.8837, 0.0], [-2.3418, -4.4523, 0.4151]], "atoms_A": [["Ru", -1.433, 11.132, 4.933], ["Ru", 0.128, 9.169, 5.763]]}, "atoms_between_A": [["Ru", 2.471, 11.509, 0.369], ["Ru", 0.91, 4.578, 0.366], ["Ru", 0.131, 7.071, 0.791], ["Ru", 3.251, 0.112, 0.775], ["Ru", 2.467, 2.607, 1.182], ["Ru", 0.911, 9.557, 1.207], ["Ru", 0.129, 12.032, 1.616], ["Ru", 3.252, 5.107, 1.61], ["Ru", 2.474, 7.603, 2.041], ["Ru", 0.911, 0.633, 2.012], ["Ru", 0.125, 3.132, 2.42], ["Ru", 3.253, 10.082, 2.465], ["Ru", 2.469, 12.549, 2.858], ["Ru", 0.912, 5.638, 2.856], ["Ru", 0.137, 8.134, 3.293], ["Ru", 3.251, 1.153, 3.236], ["Ru", 2.47, 3.661, 3.657], ["Ru", 0.912, 10.605, 3.72], ["Ru", 0.127, 13.068, 4.093], ["Ru", 3.254, 6.174, 4.103], ["Ru", 2.48, 8.666, 4.556], ["Ru", 0.91, 1.681, 4.466], ["Ru", 0.123, 4.195, 4.889], ["Ru", 3.256, 11.127, 4.983], ["Ru", 2.463, 13.584, 5.328], ["Ru", 0.915, 6.707, 5.355], ["Ru", 0.143, 9.194, 5.826], ["Ru", 3.255, 2.202, 5.688], ["Ru", 2.466, 4.719, 6.121], ["Ru", 0.913, 11.646, 6.274], ["Ru", 0.109, 0.214, 6.533], ["Ru", 3.26, 7.234, 6.605], ["Ru", 0.91, 2.727, 6.886], ["Ru", 2.495, 9.715, 7.104], ["Ru", 0.131, 5.248, 7.36], ["Ru", 3.269, 12.161, 7.541], ["Ru", 2.433, 0.728, 7.73], ["Ru", 0.921, 7.762, 7.896], ["Ru", 3.249, 3.264, 8.11], ["Ru", 0.154, 10.258, 8.424], ["Ru", 2.477, 5.781, 8.622], ["Ru", 0.077, 1.262, 8.907], ["Ru", 0.94, 12.699, 8.801], ["Ru", 3.287, 8.293, 9.156], ["Ru", 0.924, 3.767, 9.316], ["Ru", 2.482, 10.78, 9.709], ["Ru", 0.111, 6.267, 9.878], ["Ru", 2.375, 1.751, 10.069], ["Ru", 3.266, 13.243, 10.081], ["Ru", 0.98, 8.808, 10.481], ["Ru", 3.291, 4.243, 10.556], ["Ru", 2.426, 6.785, 11.11], ["Ru", 0.021, 2.219, 11.152], ["Ru", 0.122, 11.375, 11.096], ["Ru", 1.069, 4.672, 11.739], ["Ru", 3.422, 9.2, 11.7], ["Ru", 1.437, 13.815, 12.266], ["Ru", 2.303, 2.439, 12.375], ["Ru", 4.604, 6.86, 12.47], ["Ru", 2.263, 11.324, 12.595], ["Ru", 3.756, 4.348, 13.141], ["Ru", 1.432, 8.799, 13.216], ["Ru", 3.781, 13.218, 13.469], ["Ru", 4.625, 1.837, 13.522], ["Ru", 2.207, 6.298, 13.724], ["Ru", 4.564, 10.76, 13.867], ["Ru", 1.357, 3.849, 14.291], ["Ru", 3.723, 8.307, 14.462], ["Ru", 2.259, 1.222, 14.569], ["Ru", 1.426, 12.693, 14.802], ["Ru", 4.55, 5.848, 15.015], ["Ru", 2.205, 10.264, 15.236], ["Ru", 3.758, 3.279, 15.487], ["Ru", 1.435, 7.781, 15.732], ["Ru", 4.576, 0.737, 15.808], ["Ru", 3.782, 12.172, 16.043], ["Ru", 2.207, 5.268, 16.246], ["Ru", 4.542, 9.731, 16.514], ["Ru", 1.42, 2.736, 16.674], ["Ru", 2.226, 0.229, 17.02], ["Ru", 3.764, 7.249, 17.008], ["Ru", 1.435, 11.659, 17.36], ["Ru", 4.556, 4.734, 17.48], ["Ru", 2.204, 9.2, 17.795], ["Ru", 3.765, 2.203, 17.892], ["Ru", 4.559, 13.596, 18.253], ["Ru", 1.426, 6.714, 18.261], ["Ru", 2.213, 4.192, 18.698], ["Ru", 3.772, 11.14, 18.621], ["Ru", 4.55, 8.676, 19.056], ["Ru", 1.431, 1.684, 19.108], ["Ru", 2.215, 13.081, 19.488], ["Ru", 3.769, 6.171, 19.504], ["Ru", 4.554, 3.661, 19.934], ["Ru", 1.433, 10.619, 19.886], ["Ru", 2.209, 8.139, 20.315], ["Ru", 3.771, 1.159, 20.347], ["Ru", 4.554, 12.562, 20.734], ["Ru", 1.43, 5.638, 20.741], ["Ru", 2.212, 3.132, 21.17], ["Ru", 3.774, 10.087, 21.14], ["Ru", 4.553, 7.604, 21.561], ["Ru", 1.431, 0.638, 21.579], ["Ru", 2.212, 12.038, 21.981], ["Ru", 3.773, 5.105, 21.987], ["Ru", 4.556, 2.608, 22.41], ["Ru", 1.432, 9.559, 22.394], ["Ru", 2.211, 7.069, 22.807], ["Ru", 3.774, 0.114, 22.817], ["Ru", 4.554, 11.512, 23.228], ["Ru", 1.432, 4.574, 23.231]], "upper_crystal": {"fills_the_heights_above_A": 23.437, "vectors_A": [[-4.6836, 0.0, 0.0], [0.0, -13.8837, 0.0], [2.3418, 4.4523, 0.4151]], "atoms_A": [["Ru", 6.117, 2.752, 16.588], ["Ru", 4.556, 4.715, 17.418]]}}, "notes_on_the_results": {"doubts": ["Few or none of the search's random starts led straight to this form, so a lower one may well exist.", "The bicrystal in which it was searched was distorted even in its grains' middles, so thicker grains may have another form."]}, "run_times": ["r²SCAN relaxation between two leads, in our DFT code (179 atoms): 609 s on 32 vCPUs (AMD EPYC).", "r²SCAN transmission in our DFT code (255 atoms): 9,237 s on 32 vCPUs (AMD EPYC).", "PBEsol transmission in our DFT code (255 atoms): 3,569 s on 32 vCPUs (AMD EPYC).", "LAK transmission in our DFT code, in which at least one calculation stopped for want of memory: 2,496 s on 32 vCPUs (Intel Xeon).", "LAK transmission in our DFT code (255 atoms): 451 s on one H100."]}